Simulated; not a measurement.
{"defect": "a vacancy of O", "passivant": "H", "place": "1.7 Å into the amorphous Al₂O₃ from interface 1, monolayer WSe₂ under amorphous Al₂O₃", "stack": "amorphous Al₂O₃ on monolayer WSe₂", "series": ["the passivants of one O vacancy (at O147, a vacancy of O) in a stack of amorphous Al₂O₃ on monolayer WSe₂, by the passivant"], "model": "The clean cell has 220 atoms and is 13.2 × 11.4 Å in the plane. It repeats 6 Å of monolayer WSe₂ and 13 Å of amorphous Al₂O₃, with no vacuum. The periodic stack alternates unstrained monolayer WSe₂ with amorphous Al₂O₃, whose outermost O atoms are 11 Å apart, across van der Waals gaps. The oxide's faces have 2.7 H atoms per nm², in six hydroxyl groups and one water molecule that is bound to Al. The oxide was melted and quenched alone, between flat walls, on the learned potential NEP89, and then annealed on the learned potential PET-MAD, while a restraint kept the film from polarising along the normal. This one was chosen from 8 that r²SCAN+rVV10 relaxed, by their energies, gaps, built-in fields and odd coordinations. r²SCAN+rVV10 aged it by keeping whichever of 126 local disturbances lowered it, and relaxed its atoms and its period. It is one model of many possible local structures.", "method": "Plane-wave PAW DFT in our DFT code, with waves that fade out about a cutoff of 510 eV and end at 561, the one k-point (¼, ¼, ¼) and 0.01 eV of Gaussian smearing. The meta-GGA r²SCAN and the screened hybrid HSE06 each relaxed all the atoms, at a fixed lattice. In this stack r²SCAN has rVV10 and HSE06 has D3(BJ), and the others have no dispersion. In the model that corrects for periodic images, the sheet has its bulk crystal's permittivities over one layer's spacing, and a further 0.6 Å of vacuum, with smoothed edges, parts it from the insulator on each side. That width was fitted to the far atoms' potentials in 58 charged states of such stacks with glasses, and in five with h-BN. The learned potential PET-MAD, which knows no charge, relaxed 56 starts of the bare defect and 44 with the passivant, and proposed their forms. Rough neutral single points, and then the relaxed states' orbitals, suggested which charges could be stable with the Fermi level between about -1.6 and 3.0 eV on HSE06's scale below. No charge past ±4 was tried, nor past ±2 in a cell that differs from the clean one only by an O atom or an added H. r²SCAN relaxed the likeliest forms, and any that were built by rule, with the charge +2, +1 or 0 when bare and +3, +1 or 0 with the passivant. In each charge that the bare defect or the passivated one held, it also relaxed any new form among the lowest two that another learned potential found from those forms and 32 or more distortions. For the bare and the passivated defect that search had two rounds, whose starts and forms are counted together, repeats included. The second had more and other distortions, and handed up to twice as many forms to r²SCAN. At the last, a form in which the passivant had left the vacancy also counted if its charge lay at either of them. Where the passivant lay over 1.2 Å above or below the vacancy, and the fitted dipole put the charge towards that, the model of the images was centred where that dipole was least, of five points from one to the other. HSE06 relaxed the lowest of them, and further starts. Each charge's lowest state was then solved again with a free spin and a search for lower electronic states. A charge counts only if it stays at the defect, and its periodic images are removed by this study's own solution of Komsa and Pasquarello's model for layered dielectrics. The single points are only of the charges that HSE06 holds. So small a cell can't show a shallow level. A layer's band edges are calculated apart, in the same functional on a k-mesh, and lined up by the potential at its inner atoms. They are the bulk material's, and lack a thin layer's confinement, though a monolayer's are those of the lone sheet. A crystal's have r²SCAN's shift from spin–orbit coupling, which nothing else has, and a glass's lie in the tails of its bands. No energy has vibrations or temperature.", "known_errors": "Against 10 measured activation energies of H₂'s reaction with dangling bonds and of the H's loss, with zero-point terms, HSE06 was 0.35 eV off on average (16% of their size). That missed our marks, but beat predicting no change between like cases. The others' mean misses were: HISS 0.36 eV (17%), r²SCAN 0.39 eV (18%). At the Si and Ge of a channel, its barriers counted from H₂ in the gas were on average 0.33 eV too low (21%), and its energies to free an H atom 0.48 eV too high (18%). Some of the measured barriers count from H₂ dissolved in the oxide, which could move that first error by 0.1 eV (6%) either way. Those are all in Si, SiGe, SiC or SiO₂, and no other material's, passivant's or step's energy was checked. r²SCAN's anharmonic X–H stretches were on average 2.6% from 12 measured ones, some of them on free surfaces. That failed our check, as it did no better between like cases than predicting no change. Against 10 measured levels of dangling bonds at Si and SiC under SiO₂, HSE06 was 0.58 eV off on average (28% of the gap). That failed our check, as it did no better between like cases than predicting no change. On Si its +1/0 levels were on average 0.31 eV too low (28%), and its 0/−1 levels 0.13 eV too high (12%). On SiC those of a C adatom over a second-layer C, which may not be the measured centre, were 2.01 eV too high (62%). Against 46 measured levels of main-group defects in bulk crystals, placed in the middle of such stacks' channels, HSE06 gave a value for 43, and was 0.13 eV off on average (7% of the gap). That missed our marks, but beat predicting no change between like cases. Against 24 measured levels of transition metals placed likewise, HSE06 was 0.18 eV off on average (13% of the gap). That passed our check. Against 9 measured levels in insulators, which are less surely assigned, HSE06 gave a value for 7, and was 0.54 eV off on average (8% of the insulator's calculated gap), mostly too low. That missed our marks, but beat predicting no change between like cases. Against 36 measured valence offsets at insulators, HSE06 was 0.73 eV off on average (36% of their size), mostly too low. That missed our marks, but beat predicting no change between like cases. HSE06's isotropic hyperfine couplings were a median of 22% from 9 measured ones. That missed our marks, but beat predicting no change between like cases. A 4×4 k-mesh moved r²SCAN's formation energies of seven defects by up to 0.03 eV (about 1%) in a stack on Si that is 12 Å wide, and a Si vacancy's by 0.18 eV (about 5%) in one of 11 Å. The search for forms had one round unless the method says two, and it can miss a lower one, above all in a glass. After one round, a harder search put some charge over 0.1 eV lower in r²SCAN in 18 of 70 random defects, by 0.55 eV on average (19% of those formation energies) and up to 1.3. After two, a third round did so in 8 of 50 others, by 0.47 eV on average (23% of those formation energies) and up to 1.0. A state with fewer than two unpaired electrons had our DFT code's light search for lower electronic states, and its standard one lowered none of 180 such states. In 139 defects, VASP's r²SCAN levels on the same structures differed by 0.02 eV on average (0.8% of the first layer's HSE06 gap). In 73 cases drawn at random, a wider search from another seed found a passivated form over 0.1 eV lower in r²SCAN for 21, by up to 3.44 eV (74% of its binding energy). In 69 cases, VASP's r²SCAN binding energy on the same structures differed by 0.03 eV on average (0.5%).", "notes": ["In HSE06's charge +3 the passivant has left the vacancy's neighbours, and bonds only to O191. That charge's energies and levels are those of the open vacancy with the passivant beside it.", "The lone interstitial: In HSE06's charge +1 it brings the new bond O197–H221. In HSE06's charge −1 it brings the new bonds Al52–O200, Al74–H221, Al88–O153, Al88–H221 and Al100–O211.", "At a level outside the gap of monolayer WSe₂, one of the two charges would in time give its carrier to those bands. It stays at the defect here, since this thin cell's gap is wider or its own atoms hold it.", "Bare: In charge +2 the atoms ended in different forms in HSE06 and r²SCAN, so part of their difference is one of structure.", "Bare: No vacancy was annealed. An ionic glass can close up around an ionised one, so charge +2 may reach lower forms, which would raise its levels. In two bulk cells of amorphous IGZO, anneals gained 0.5 to 0.9 eV, though much of that may have been the glass's own ageing.", "Bare: The defect may have further levels in its own layer's wider gap, since a charge whose orbital lies in the bands of monolayer WSe₂ can't be kept on it here.", "With the passivant: In r²SCAN charge +3 lies 3.91 eV lower, by its relaxation alone, once the defect has moved to a site nearby, which isn't counted here.", "With the passivant: In HSE06's charge +3 the stack has rebonded well beyond the defect, and an atom over 5 Å away has moved by over 1 Å. Its energy and levels include that rearrangement.", "With the passivant: The defect may have further levels in its own layer's wider gap, since a charge whose orbital lies in the bands of monolayer WSe₂ can't be kept on it here.", "With the passivant: In charge +3 it lies 3.9 Å into the amorphous Al₂O₃ from interface 1, monolayer WSe₂ under amorphous Al₂O₃."], "conventions": "Edges, levels and orbitals count from each functional's own valence edge of monolayer WSe₂, where that layer comes nearest to the bare defect, though a lone interstitial inside that layer counts from the edge at its own place. A built-in field makes that edge vary with depth, which moves any energy that changes the charge. A binding energy is what it takes to remove the passivant, and a reaction energy is negative where passivation gives energy off. An energy at an edge or at mid-gap has the Fermi level there in monolayer WSe₂, and each defect in its lowest held charge. Atoms keep their numbers in the clean stack, added ones follow those, and z runs across the layers. Each near atom is at its periodic image nearest the defect, so a bond may cross the cell's edge. An IAO charge is an atom's charge in our DFT code's intrinsic atomic orbitals.", "band_edges_eV": {"HSE06": {"monolayer WSe₂": {"valence": 0.0, "conduction": 1.75}, "amorphous Al₂O₃": {"valence": -2.39, "conduction": 3.05}}, "HISS": {"monolayer WSe₂": {"valence": 0.0, "conduction": 1.82}, "amorphous Al₂O₃": {"valence": -2.98, "conduction": 3.53}}, "TASK": {"monolayer WSe₂": {"valence": 0.0, "conduction": 1.49}, "amorphous Al₂O₃": {"valence": -1.87, "conduction": 4.25}}, "r²SCAN": {"monolayer WSe₂": {"valence": 0.0, "conduction": 1.41}, "amorphous Al₂O₃": {"valence": -1.73, "conduction": 2.57}}}, "binding_energy_eV": {"against a free H atom": {"with both in charge +1": {"HSE06": 3.74, "HISS": 3.73, "r²SCAN": 3.71}, "at the valence edge": {"HSE06": 3.37, "HISS": 3.21, "r²SCAN": 3.6}, "at mid-gap": {"HSE06": 2.78, "HISS": 2.77, "r²SCAN": 2.89}, "at the conduction edge": {"HSE06": 1.91, "HISS": 1.86, "r²SCAN": 2.19}}, "against interstitial H, as found at one place 4.8 Å into the amorphous Al₂O₃": {"at the valence edge, where HSE06 gives that the charge +1": {"r²SCAN": 0.8}, "at mid-gap, where HSE06 gives that the charge +1": {"HSE06": 0.59, "r²SCAN": 0.8}, "at the conduction edge, where HSE06 gives that the charge −1": {"HSE06": 0.2, "r²SCAN": 0.56}}}, "reaction_energy_at_mid-gap_eV": {"exchanging atoms with H₂ molecules": {"HSE06": -0.52, "HISS": -0.5, "r²SCAN": -0.56}}, "effect on the gap of monolayer WSe₂": {"bare, it has a deep level in the gap; with the passivant, it has the charge +1 across the gap, as a fixed charge or an ionised donor": ["HSE06", "HISS", "TASK"], "bare, it is neutral across the gap; with the passivant, it has the charge +1 across the gap, as a fixed charge or an ionised donor": ["r²SCAN"]}, "lowest_held_charges_as_the_Fermi_level_rises_through_that_gap": {"bare": {"HSE06": ["+2", "0"], "HISS": ["+2", "0"], "TASK": ["+2", "+1", "0"], "r²SCAN": ["0"]}, "passivated": {"HSE06": ["+1"], "HISS": ["+1"], "TASK": ["+1"], "r²SCAN": ["+1"]}}, "charge_transition_levels_eV": {"bare": {"+2/+1, which are never the lowest together in HSE06": {"HSE06": 0.37, "HISS": 0.52, "TASK": 0.13, "r²SCAN": 0.01}, "+2/0": {"HSE06": 0.14, "HISS": 0.23, "TASK": 0.26, "r²SCAN": -0.05}, "+1/0, which are never the lowest together in HSE06": {"HSE06": -0.08, "HISS": -0.06, "TASK": 0.39, "r²SCAN": -0.11}}}, "agreement_of_the_functionals": {"spread_of_the_binding_energy_at_mid-gap": "0.12 eV, or 4% of HSE06's binding energy", "all_give_the_reaction_with_the_elements_one_sign": true}, "bare_at_mid-gap_in_HSE06": [{"charge": "0", "net_spin_moment_mu_B": 0, "atoms": [{"atom": "Al106", "bonds_angstrom": {"O184": 1.819, "O116": 1.875, "O191": 2.026, "Al98": 2.618}, "bond_angles_degrees": [77.0, 84.0, 103.6, 113.5, 114.3, 141.7], "iao_charge": 0.85, "iao_charge_in_the_clean_stack": 1.32}, {"atom": "Al98", "bonds_angstrom": {"O193": 1.762, "O176": 1.788, "O128": 1.839, "Al106": 2.618}, "bond_angles_degrees": [90.0, 103.1, 103.5, 103.8, 110.5, 138.7], "iao_charge": 0.97, "iao_charge_in_the_clean_stack": 1.36}, {"atom": "Al92", "bonds_angstrom": {"O114": 1.698, "O208": 1.778, "O116": 1.802, "O115": 1.85}, "bond_angles_degrees": [94.0, 97.4, 109.5, 112.5, 112.7, 131.0], "iao_charge": 1.33, "iao_charge_in_the_clean_stack": 1.32}], "distances_across_the_defect_angstrom": {"Al106–Al98": 2.62, "Al106–Al92": 3.05, "Al98–Al92": 3.29}, "new_bonds_angstrom": {"Al98–Al106": 2.62}, "largest_move_of_a_host_atom_angstrom": {"within 5 Å": 0.42, "beyond": 0.34}, "localised_orbitals": [{"eV": -1.04, "spin": "both", "filling": 1.0, "share_on_the_near_atoms": 0.54, "largest_shares": {"Al106": 0.18, "Al98": 0.15, "O156": 0.05, "W23": 0.03}}], "included_correction_for_periodic_images_eV": 0.0}], "passivated_in_HSE06": [{"charge": "+3", "net_spin_moment_mu_B": 0, "atoms": [{"atom": "H221", "bonds_angstrom": {"O191": 0.976}, "iao_charge": 0.38}, {"atom": "Al49", "bonds_angstrom": {"O207": 1.768, "O142": 1.795, "O188": 1.796, "O192": 1.839}, "bond_angles_degrees": [95.0, 98.6, 100.7, 107.0, 117.1, 139.8], "iao_charge": 1.36, "iao_charge_in_the_clean_stack": 1.33}, {"atom": "O164", "bonds_angstrom": {"Al110": 1.771, "Al105": 1.781, "Al107": 1.818}, "bond_angles_degrees": [99.1, 120.2, 138.7], "iao_charge": -0.91, "iao_charge_in_the_clean_stack": -0.87}, {"atom": "Al63", "bonds_angstrom": {"O182": 1.718, "O157": 1.79, "O152": 1.832, "O176": 1.872}, "bond_angles_degrees": [83.4, 88.5, 101.7, 102.1, 107.9, 166.1], "iao_charge": 1.4, "iao_charge_in_the_clean_stack": 1.33}, {"atom": "O156", "bonds_angstrom": {"Al106": 1.722, "Al65": 1.777}, "bond_angles_degrees": [94.5], "iao_charge": -0.94, "iao_charge_in_the_clean_stack": -0.95}, {"atom": "Al95", "bonds_angstrom": {"O155": 1.778, "O135": 1.843, "O211": 1.861, "O193": 1.88, "O150": 2.016}, "iao_charge": 1.32, "iao_charge_in_the_clean_stack": 1.31}, {"atom": "O138", "bonds_angstrom": {"Al75": 1.797, "Al102": 1.843, "Al104": 1.964}, "bond_angles_degrees": [86.8, 93.6, 127.2], "iao_charge": -0.89, "iao_charge_in_the_clean_stack": -0.87}, {"atom": "Al106", "bonds_angstrom": {"O156": 1.722, "O184": 1.765, "O116": 1.832, "Se30": 2.484}, "bond_angles_degrees": [92.0, 102.4, 107.3, 109.0, 110.1, 131.5], "iao_charge": 1.18, "iao_charge_in_the_clean_stack": 1.32}], "new_bonds_angstrom": {"Se30–Al106": 2.48, "Al77–O186": 2.15, "Al88–O153": 2.07, "Al98–O114": 1.96, "Al106–O156": 1.72, "O191–H221": 0.98}, "broken_bonds_angstrom": {"Al49–O164": 2.71, "Al63–O156": 2.91, "Al95–O138": 2.46, "Al106–O191": 2.82, "Al109–O191": 2.88}, "largest_move_of_a_host_atom_angstrom": {"within 5 Å": 1.18, "beyond": 1.22}, "included_correction_for_periodic_images_eV": 1.03}, {"charge": "+1", "net_spin_moment_mu_B": 0, "atoms": [{"atom": "H221", "bonds_angstrom": {"Al98": 1.651, "Al106": 1.677}, "bond_angles_degrees": [139.2], "iao_charge": -0.25}], "new_bonds_angstrom": {"Al98–O114": 2.19, "Al98–H221": 1.65, "Al106–O156": 2.03, "Al106–H221": 1.68}, "largest_move_of_a_host_atom_angstrom": {"within 5 Å": 0.53, "beyond": 0.58}, "included_correction_for_periodic_images_eV": 0.14, "near_atoms_angstrom": {"H221": [0.0, 0.0, 0.0], "Al98": [-1.13, 0.7, 0.98], "Al106": [1.53, -0.68, 0.11], "O116": [0.41, -2.27, -0.21], "O176": [0.01, 2.07, 1.44], "O156": [2.2, 1.22, 0.29], "O114": [-2.39, -0.95, 0.27], "Al92": [-1.3, -2.3, 0.33], "O128": [-2.22, 1.84, 0.19], "O193": [-1.5, 0.16, 2.57], "O191": [2.12, -1.8, 1.57], "O208": [-0.96, -2.51, 2.05], "O184": [3.22, -1.01, -0.43], "Al63": [1.57, 3.0, 0.76], "Se30": [1.55, -0.47, -3.21], "Al78": [1.3, -3.32, 0.97], "Al94": [-0.7, -1.29, 3.4]}}], "hydrogen's_vibrations_in_r²SCAN": {"charge": "+1", "harmonic_modes_of_its_H_with_all_other_atoms_held_per_cm": [745, 982, 1996], "their_zero_point_energy_eV": {"H": 0.231, "D": 0.163}}, "higher_forms_with_the_passivant": {"charge +1": {"HSE06": [{"eV_higher": 0.13, "net_spin_moment_mu_B": 0, "new_bonds_angstrom": {"Se30–Al106": 2.72, "Al98–O114": 2.19, "Al98–H221": 1.68, "Al106–O156": 1.96, "Al106–H221": 1.68}, "broken_bonds_angstrom": {"Al106–O191": 2.79}}], "r²SCAN": [{"eV_higher": 0.09, "net_spin_moment_mu_B": 0, "new_bonds_angstrom": {"Al98–Al106": 2.63, "O156–H221": 0.98}}, {"eV_higher": 0.13, "net_spin_moment_mu_B": 0, "new_bonds_angstrom": {"Se30–Al106": 2.74, "Al98–O114": 2.15, "Al98–H221": 1.68, "Al106–O156": 1.97, "Al106–H221": 1.68}, "broken_bonds_angstrom": {"Al106–O191": 2.77}}, {"eV_higher": 0.49, "net_spin_moment_mu_B": 0, "new_bonds_angstrom": {"Al98–Al106": 2.7, "Al98–O114": 2.1, "O176–H221": 1.0}, "broken_bonds_angstrom": {"Al63–O176": 2.63}}, {"eV_higher": 0.54, "net_spin_moment_mu_B": 0, "new_bonds_angstrom": {"Al51–O175": 1.98, "Al65–O157": 1.82, "Al88–O153": 1.95, "Al98–O114": 1.84, "Al98–H221": 1.63, "Al106–O156": 1.75, "Al106–H221": 1.8, "Al110–O156": 1.91}, "broken_bonds_angstrom": {"Al63–O156": 3.05, "Al73–O157": 4.62, "Al74–O176": 3.09, "Al88–O135": 2.34, "Al98–O176": 2.96, "Al105–O198": 2.58}}, {"eV_higher": 0.76, "net_spin_moment_mu_B": 0, "new_bonds_angstrom": {"Al98–Al106": 2.64, "Al106–O156": 1.83, "O116–H221": 0.98}, "broken_bonds_angstrom": {"Al104–O138": 2.5, "Al106–O116": 3.34, "Al106–O191": 3.09}}, {"eV_higher": 0.89, "net_spin_moment_mu_B": 0, "new_bonds_angstrom": {"Al69–O163": 2.24, "Al98–Al106": 2.62, "O114–H221": 0.98}, "broken_bonds_angstrom": {"Al100–O142": 2.57}}, {"eV_higher": 1.28, "net_spin_moment_mu_B": 0, "new_bonds_angstrom": {"Al51–O175": 2.13, "Al88–O153": 1.97, "Al98–Al106": 2.6, "O193–H221": 0.97}, "broken_bonds_angstrom": {"Al88–O135": 2.32}}]}}, "charges_tried_and_not_held_with_the_passivant": {"r²SCAN": {"0": "an electron lay in the stack's own empty states, wholly or in part"}}, "run_times": ["r²SCAN relaxation in our DFT code, 26 runs (220 to 221 atoms): 133 to 722 s each on 16 vCPUs (AMD EPYC, Intel Xeon).", "search of the defect's forms with the learned potential PET-MAD, 6 runs (219 to 221 atoms): 186 to 378 s each on 16 vCPUs (AMD EPYC, Intel Xeon).", "r²SCAN single point with a search for lower states in our DFT code, 3 runs (220 to 221 atoms): 331 to 462 s each on 16 vCPUs (AMD EPYC, Intel Xeon).", "r²SCAN rough single points on the proposed forms in our DFT code, 15 runs (219 to 221 atoms): 57 to 125 s each on 16 vCPUs (AMD EPYC, AMD EPYC 9755, Intel Xeon, Intel Xeon 6975P-C).", "r²SCAN relaxation in our DFT code, 39 runs (219 to 220 atoms): 16 to 32 s each on one H100.", "relaxations with a learned potential, and not DFT, 13 runs (219 to 221 atoms): 8 to 20 s each on one shared H100.", "r²SCAN single point with a search for lower states in our DFT code, 5 runs (219 to 220 atoms): 15 to 20 s each on one H100.", "HSE06 relaxation in our DFT code (220 atoms): 34 s on one H200.", "HSE06 single point with a search for lower states in our DFT code, 3 runs (220 to 221 atoms): 37 to 45 s each on one H200.", "HSE06 relaxation in our DFT code, 7 runs (219 to 220 atoms): 17 to 45 s each on one H100.", "HSE06 single point with a search for lower states in our DFT code, 5 runs (219 to 220 atoms): 40 to 49 s each on one H100.", "HISS single point with a search for lower states in our DFT code, 6 runs (219 to 220 atoms): 61 to 72 s each on one H100.", "TASK single point with a search for lower states in our DFT code, 5 runs (219 to 220 atoms): 15 to 20 s each on one H100.", "TASK single point with a search for lower states in our DFT code (220 atoms): 304 s on 16 vCPUs (AMD EPYC).", "r²SCAN displacements of hydrogen in our DFT code (220 atoms): 310 s on 16 vCPUs (AMD EPYC 9755).", "HSE06 relaxation in our DFT code, 3 runs (221 atoms): 468 to 592 s each on 16 vCPUs (AMD EPYC)."]}